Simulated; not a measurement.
{"material": "amorphous SiO₂/largely crystalline HfO₂ with an oxide layer of 75% Ga and 25% Sn", "family": "dipole layers between amorphous silica and largely crystalline hafnia", "design": {"dopant": "Ga", "codopant": "Sn", "share": 25}, "added_cations_1e14_per_cm2": {"Ga": 5.44, "Sn": 1.81}, "method": "Learned potentials made this structure. NEP89 quenched the two films, and PET-MAD relaxed them, and then, with every mass set to 25 u, melted the middle of the stack at 5000 K, held it at 3200 K for 4.5 ps, cooled it to 1400 K in 9 ps and then to 100 K, and relaxed it. r²SCAN at 500 eV (PAW, Γ point, dipole correction) then relaxed it for up to 12 steps, towards 0.12 eV/Å. Atoms tagged 0 stayed where the potentials put them, and those tagged 2 moved as one body. The undoped stacks' and crystalline oxides' values were calculated beforehand in the DFT code, with the same PAW files. A threshold shift is the vacuum step of a blank, which is the same stack with a layer of HfO₂, less this stack's.", "check_against_measurements": "This method missed its check: for six elements, differences between mean shifts were 0.32 V off, where 0.25 was allowed and predicting no change gives 0.44. That supports a large change's direction, and not its size. The other quantities are unchecked. No measured shift was compared for Ga. No measured shift was compared for Sn.", "limits": "There is no silicon channel, gate metal or fixed charge, and the layer was put at the interface by hand. The potentials have no explicit long-range electrostatics. PET-MAD's energies favour large dipoles more than r²SCAN's do, so it probably exaggerates differences between layers. The slab's free faces can set its gap. The melt's height is fixed by an assumed volume for each oxide, which the added thickness mostly repeats.", "note": "This is one small glass. Its step scatters from glass to glass by 0.6 to 1.2 V, depending on the layer, so only the mean of many is a prediction. A state's shares are as the DFT code divides it among the atoms, and another division would give other shares.", "zero_of_the_shifts": "The blank only adds HfO₂ to HfO₂, which should shift nothing, yet its vacuum step lies 0.26 ± 0.05 V from that of the stack with no layer, for an unknown cause. So the zero of these shifts is unsure by about that much, and those from the blank were mostly more negative than the measured ones.", "threshold_shift_of_all_cells_V": {"mean": 0.078, "standard_error": 0.067, "cells": 119, "mean_from_the_stack_with_no_layer": 0.344}, "r2SCAN": {"vacuum_step_hafnia_less_silica_eV": -1.687, "slab_gap_eV": 3.062, "highest_filled_state_shares": {"O": 0.95, "Si": 0.0, "Hf": 0.04, "Ga": 0.01, "Sn": 0.0}, "lowest_empty_state_shares": {"O": 0.53, "Si": 0.02, "Hf": 0.03, "Ga": 0.04, "Sn": 0.38}, "threshold_shift_V": 0.596, "largest_force_left_eV_per_angstrom": 0.601, "dopants": {"Ga": {"effective_coordination_number": 4.05, "oxygen_bond_angstrom": 1.865, "share_of_its_oxygens_on_Si": 0.33, "share_of_its_oxygens_on_Hf": 0.67}, "Sn": {"effective_coordination_number": 4.99, "oxygen_bond_angstrom": 2.029, "share_of_its_oxygens_on_Si": 0.36, "share_of_its_oxygens_on_Hf": 0.55}}, "Si_O_Si_bridges": 44, "oxygens_on_one_Si": 9, "O_O_bonds": 0}, "structure_from_the_learned_potentials": {"cell_angstrom": [10.5, 10.5, 29.0], "elements": "O O O Si O O Si Si O O O O O O Si O O Si Si O O O Si O O Si Si Si Si O O O Si Si O O O O O O O O O Si O Si O O O O O O Si Si Si O Si O Si O Si O O Si O Si Si O O O O O O O Hf Hf O O O Hf O O O Hf O Hf Hf O O O O Hf O Hf O O Hf O Hf O Hf O O Hf O Hf O O O O O O Hf O O O O Hf Hf Hf O O O O O Hf O Hf O O O Hf Hf Hf O O Hf O Hf O O O O O O Ga O O Ga O O O O Ga O O Ga O O Ga Sn O Sn O Ga", "tags": "010101000100110001111001111100000010100001110011001100111000000011110011212111122111122221111111211112222122122221112211222111121211211221221121111111111111111111111", "positions_angstrom": [[1.491, 1.993, 8.908], [2.836, 4.038, 10.534], [9.067, 2.102, 5.402], [4.564, 8.932, 12.065], [9.126, 8.83, 7.559], [1.634, 1.223, 14.705], [10.117, 4.784, 8.283], [3.852, 3.66, 6.571], [1.049, 8.034, 7.626], [4.709, 8.402, 10.496], [8.272, 7.332, 5.559], [5.706, 0.946, 8.129], [7.559, 2.318, 9.641], [0.246, 10.125, 9.224], [5.2, 6.271, 7.185], [8.322, 10.027, 5.364], [3.523, 3.583, 8.131], [0.697, 1.004, 9.957], [2.478, 2.505, 14.26], [8.441, 6.25, 11.288], [8.827, 8.787, 11.728], [2.605, 4.09, 5.658], [10.39, 8.672, 8.562], [1.677, 0.623, 11.206], [2.929, 6.014, 12.258], [8.838, 3.043, 10.348], [7.625, 9.891, 11.574], [7.328, 5.308, 12.004], [1.323, 4.971, 6.033], [8.034, 4.657, 5.755], [4.728, 7.453, 6.179], [4.507, 6.543, 8.633], [7.152, 0.854, 8.88], [3.943, 8.838, 6.475], [2.37, 7.372, 9.994], [4.949, 4.838, 6.481], [9.685, 4.367, 9.806], [9.481, 3.463, 7.579], [6.614, 1.457, 5.683], [8.233, 0.871, 7.661], [0.058, 4.29, 5.293], [7.299, 10.186, 9.977], [3.068, 2.304, 12.742], [3.78, 7.836, 9.297], [1.112, 4.947, 7.661], [1.286, 8.006, 6.014], [9.952, 1.88, 10.557], [3.783, 1.741, 10.206], [4.82, 10.1, 6.048], [6.773, 6.34, 7.446], [8.195, 3.692, 11.847], [9.981, 7.61, 9.68], [9.26, 3.594, 5.962], [5.319, 1.043, 6.538], [2.873, 2.862, 9.411], [2.866, 8.537, 12.291], [3.185, 1.12, 11.597], [9.29, 6.03, 7.644], [9.034, 8.709, 5.935], [0.013, 8.662, 5.285], [8.076, 6.075, 6.562], [2.578, 8.879, 5.625], [1.52, 6.485, 5.536], [8.101, 0.973, 6.038], [6.322, 9.242, 12.303], [2.098, 7.305, 11.604], [9.551, 7.44, 11.215], [0.499, 7.172, 11.96], [3.565, 8.89, 8.054], [4.25, 2.17, 6.142], [4.246, 0.049, 12.117], [8.16, 0.712, 12.286], [6.828, 5.307, 23.008], [10.47, 3.378, 19.208], [4.116, 5.544, 23.108], [4.959, 9.054, 19.308], [5.931, 0.253, 19.829], [4.226, 2.103, 18.172], [5.123, 4.328, 16.925], [4.232, 1.642, 23.148], [8.14, 0.193, 23.15], [2.374, 4.303, 17.498], [5.962, 3.488, 19.579], [0.883, 5.087, 18.797], [8.176, 5.795, 18.455], [6.897, 7.235, 22.322], [1.334, 3.5, 21.539], [5.194, 7.257, 23.541], [10.414, 3.425, 23.127], [0.747, 10.299, 19.558], [7.743, 7.323, 16.126], [4.13, 4.088, 18.715], [10.288, 1.764, 17.101], [3.707, 0.713, 16.61], [8.312, 1.301, 20.718], [2.421, 4.363, 19.953], [9.49, 9.015, 22.943], [3.292, 8.394, 18.317], [6.552, 5.928, 17.265], [6.721, 8.0, 18.831], [9.671, 1.529, 19.094], [7.956, 7.993, 23.715], [8.243, 6.117, 21.177], [9.106, 5.044, 22.702], [5.623, 1.891, 21.715], [6.339, 1.569, 18.315], [2.646, 2.051, 22.066], [4.826, 5.331, 21.293], [1.579, 6.711, 17.389], [2.262, 4.957, 22.545], [2.91, 10.434, 23.307], [8.415, 8.948, 21.233], [6.318, 3.813, 21.56], [1.948, 10.234, 17.027], [3.368, 9.495, 20.884], [4.679, 6.137, 18.409], [10.189, 6.704, 23.188], [4.105, 8.871, 22.777], [8.485, 7.406, 19.501], [8.405, 9.239, 16.729], [4.563, 3.592, 23.622], [5.424, 10.452, 23.268], [7.951, 3.231, 22.606], [10.329, 4.795, 16.771], [0.9, 7.055, 19.784], [8.979, 3.335, 16.475], [9.672, 8.341, 18.16], [9.317, 1.736, 22.485], [9.033, 2.566, 14.673], [0.138, 0.287, 23.095], [1.658, 3.91, 14.347], [5.586, 3.533, 15.172], [6.76, 0.051, 21.642], [1.238, 8.71, 18.414], [8.086, 2.681, 18.168], [2.809, 7.285, 23.003], [1.619, 0.155, 21.574], [8.066, 0.199, 18.037], [1.226, 6.762, 21.796], [5.73, 8.706, 21.374], [0.313, 1.736, 21.037], [0.042, 5.099, 21.148], [0.768, 8.731, 21.911], [5.11, 10.196, 17.644], [6.291, 2.13, 13.754], [4.121, 4.574, 11.721], [4.574, 4.622, 13.684], [4.381, 10.373, 14.99], [3.859, 6.337, 13.863], [7.326, 4.467, 15.929], [9.945, 9.693, 15.721], [7.169, 5.95, 13.492], [5.905, 4.989, 11.306], [8.071, 2.233, 13.205], [7.144, 9.587, 15.009], [4.898, 7.763, 13.344], [3.592, 6.988, 17.08], [5.237, 6.972, 15.921], [2.778, 6.587, 15.275], [6.027, 0.53, 14.728], [6.592, 7.684, 14.478], [6.134, 1.738, 16.254], [1.561, 5.141, 15.879], [3.718, 2.534, 15.352], [0.576, 0.549, 15.988]]}, "structure_after_r2SCAN": {"cell_angstrom": [10.5, 10.5, 29.0], "elements": "O O O Si O O Si Si O O O O O O Si O O Si Si O O O Si O O Si Si Si Si O O O Si Si O O O O O O O O O Si O Si O O O O O O Si Si Si O Si O Si O Si O O Si O Si Si O O O O O O O Hf Hf O O O Hf O O O Hf O Hf Hf O O O O Hf O Hf O O Hf O Hf O Hf O O Hf O Hf O O O O O O Hf O O O O Hf Hf Hf O O O O O Hf O Hf O O O Hf Hf Hf O O Hf O Hf O O O O O O Ga O O Ga O O O O Ga O O Ga O O Ga Sn O Sn O Ga", "tags": "010101000100110001111001111100000010100001110011001100111000000011110011212111122111122221111111211112222122122221112211222111121211211221221121111111111111111111111", "positions_angstrom": [[1.491, 1.993, 8.908], [2.758, 4.064, 10.512], [9.067, 2.102, 5.402], [4.422, 8.891, 11.996], [9.126, 8.83, 7.559], [1.311, 1.233, 14.802], [10.117, 4.784, 8.283], [3.852, 3.66, 6.571], [1.049, 8.034, 7.626], [4.636, 8.408, 10.443], [8.272, 7.332, 5.559], [5.706, 0.946, 8.129], [7.559, 2.301, 9.64], [0.207, 10.138, 9.178], [5.2, 6.271, 7.185], [8.322, 10.027, 5.364], [3.523, 3.583, 8.131], [0.681, 0.989, 9.924], [2.113, 2.487, 14.165], [8.373, 6.215, 11.102], [8.787, 8.744, 11.701], [2.605, 4.09, 5.658], [10.39, 8.672, 8.562], [1.667, 0.512, 11.118], [2.828, 6.044, 12.295], [8.844, 3.021, 10.34], [7.556, 9.814, 11.526], [7.284, 5.278, 11.861], [1.323, 4.971, 6.033], [8.034, 4.657, 5.755], [4.728, 7.453, 6.179], [4.507, 6.543, 8.633], [7.152, 0.854, 8.88], [3.943, 8.838, 6.475], [2.325, 7.282, 9.959], [4.949, 4.838, 6.481], [9.704, 4.336, 9.804], [9.481, 3.463, 7.579], [6.614, 1.457, 5.683], [8.233, 0.871, 7.661], [0.058, 4.29, 5.293], [7.266, 10.146, 9.936], [2.795, 2.168, 12.732], [3.717, 7.804, 9.268], [1.112, 4.947, 7.661], [1.286, 8.006, 6.014], [9.95, 1.855, 10.57], [3.754, 1.773, 10.238], [4.82, 10.1, 6.048], [6.773, 6.34, 7.446], [8.116, 3.67, 11.794], [9.995, 7.605, 9.664], [9.26, 3.594, 5.962], [5.319, 1.043, 6.538], [2.852, 2.877, 9.41], [2.714, 8.609, 12.143], [3.127, 1.066, 11.571], [9.29, 6.03, 7.644], [9.034, 8.709, 5.935], [0.013, 8.662, 5.285], [8.076, 6.075, 6.562], [2.578, 8.879, 5.625], [1.52, 6.485, 5.536], [8.101, 0.973, 6.038], [6.284, 9.076, 12.235], [2.01, 7.283, 11.574], [9.492, 7.396, 11.164], [0.412, 7.108, 11.942], [3.565, 8.89, 8.054], [4.25, 2.17, 6.142], [4.254, 0.037, 12.083], [8.021, 0.658, 12.241], [6.207, 5.174, 22.84], [9.8, 3.287, 18.907], [3.495, 5.411, 22.94], [4.38, 8.89, 19.115], [5.322, 0.103, 19.647], [3.611, 2.011, 17.986], [4.805, 4.16, 16.902], [3.612, 1.508, 22.979], [7.519, 0.059, 22.982], [1.948, 4.481, 17.283], [5.371, 3.324, 19.446], [0.243, 4.976, 18.592], [7.775, 5.685, 18.24], [6.276, 7.101, 22.154], [0.713, 3.367, 21.371], [4.573, 7.124, 23.373], [9.793, 3.291, 22.959], [0.124, 10.224, 19.413], [7.426, 7.289, 15.989], [3.6, 3.95, 18.547], [9.723, 1.544, 17.002], [3.113, 0.646, 16.387], [7.678, 1.17, 20.569], [1.779, 4.185, 19.728], [8.869, 8.881, 22.775], [2.589, 8.189, 18.361], [6.102, 5.861, 17.037], [6.166, 7.827, 18.626], [9.043, 1.389, 18.96], [7.335, 7.859, 23.546], [7.622, 5.984, 21.009], [8.485, 4.911, 22.534], [5.002, 1.758, 21.546], [5.758, 1.445, 18.166], [2.026, 1.917, 21.898], [4.205, 5.198, 21.125], [0.781, 6.709, 17.124], [1.641, 4.823, 22.377], [2.29, 10.3, 23.139], [7.794, 8.814, 21.065], [5.697, 3.679, 21.392], [1.39, 10.07, 16.878], [2.744, 9.389, 20.746], [4.176, 6.088, 18.167], [9.568, 6.571, 23.02], [3.484, 8.738, 22.609], [7.939, 7.276, 19.346], [7.905, 9.198, 16.575], [3.942, 3.458, 23.454], [4.803, 10.318, 23.1], [7.33, 3.098, 22.438], [9.884, 4.627, 16.535], [0.24, 6.9, 19.605], [8.5, 3.194, 16.413], [9.075, 8.324, 18.058], [8.696, 1.603, 22.316], [8.699, 2.41, 14.626], [-0.483, 0.153, 22.927], [1.252, 3.871, 14.117], [5.216, 3.412, 15.079], [6.139, -0.082, 21.474], [0.593, 8.682, 18.238], [7.479, 2.554, 18.044], [2.188, 7.151, 22.835], [0.998, 0.021, 21.406], [7.464, 0.093, 17.931], [0.605, 6.628, 21.628], [5.11, 8.572, 21.206], [-0.326, 1.647, 20.852], [-0.588, 4.942, 20.969], [0.147, 8.597, 21.742], [4.392, 10.016, 17.481], [5.982, 2.052, 13.642], [4.031, 4.685, 11.654], [4.41, 4.534, 13.558], [3.86, 10.372, 14.787], [3.798, 6.276, 14.003], [6.94, 4.35, 15.76], [9.459, 9.568, 15.524], [7.212, 5.953, 13.334], [5.831, 5.003, 11.226], [7.766, 2.172, 13.124], [6.654, 9.528, 14.908], [4.687, 7.743, 13.218], [2.702, 6.712, 17.235], [5.154, 6.537, 15.366], [2.502, 6.451, 15.288], [5.541, 0.44, 14.534], [6.466, 7.603, 14.191], [5.622, 1.568, 16.118], [1.031, 5.123, 15.606], [3.299, 2.582, 15.284], [0.05, 0.442, 15.818]]}, "run_times": ["melt and quench of 2 cells with the learned potential PET-MAD, 64 runs (165 atoms): 4,170 to 7,216 s each on 4 vCPUs (AMD EPYC).", "r²SCAN relaxation, 128 runs (165 atoms): 129 to 1,462 s each on 16 vCPUs (AMD EPYC, Intel Xeon).", "HSE06 single point, 4 runs (165 atoms): 573 to 1,313 s each on 16 vCPUs (AMD EPYC, Intel Xeon)."]}